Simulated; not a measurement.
{"formula": "Ba3Zn2Ga", "space_group": "C2/c", "property": "electric field gradients and quadrupole couplings", "method": {"name": "r²SCAN", "program": "dft", "known_error": "In our tests on 74 crystals, 83 quadrupole couplings of various elements lay typically 10% from the measured ones, and within 25% four times in five, though small ones can be far off."}, "notes": ["The gradients are for atoms at rest. Vzz is the tensor's principal value of largest size. A coupling is the size of eQVzz/h, for the isotope's tabulated quadrupole moment Q (Stone, IAEA, INDC(NDS)-0833, 2021). A site's number counts its element's sites in the structure's order."], "caution": "Some of these results are doubtful; see the notes after them.", "values": {"sites": {"Ba1": {"Vzz_1e21_V_per_m2": -6.63, "asymmetry": 0.8, "isotope": "137Ba", "quadrupole_coupling_size_MHz": 37.8, "highest_NQR_line_MHz": 20.8}, "Ba2": {"Vzz_1e21_V_per_m2": -6.68, "asymmetry": 0.74, "isotope": "137Ba", "quadrupole_coupling_size_MHz": 38.1, "highest_NQR_line_MHz": 20.7}, "Zn": {"Vzz_1e21_V_per_m2": -6.36, "asymmetry": 0.26, "isotope": "67Zn", "quadrupole_coupling_size_MHz": 18.8, "highest_NQR_line_MHz": 5.55}, "Ga": {"Vzz_1e21_V_per_m2": -5.86, "asymmetry": 0.8, "Vzz_axis": "at 21° to its shortest bond (to Zn)", "isotope": "69Ga", "quadrupole_coupling_size_MHz": 24.2, "highest_NQR_line_MHz": 13.4}}}, "structure": {"cell": {"a": 10.737, "b": 11.043, "c": 7.104, "beta": 100.85}, "sites": [["Ba", "4e", 0, 0.0997, 0.25], ["Ba", "8f", 0.1686, 0.4016, 0.0858], ["Zn", "8f", 0.1659, 0.2882, 0.5822], ["Ga", "4e", 0, 0.7912, 0.25]], "relaxed_in": "r²SCAN", "starting_structure": "a calculated one from the Alexandria database"}, "ground_state": {"method": "r²SCAN", "program": "dft", "energy_above_hull_meV_per_atom": 4, "magnetic_order": "none"}, "notes_on_the_results": {"notes": ["By Löwdin's projections, Ga's p orbital along the axis of Vzz holds 1.05 electrons, and the two across it 0.88 each on average. These counts move charge from anions to cations, so they compare only between sites with like neighbours, and to about 0.03 electron. In our tests an imbalance of under 0.2 electron followed the gradient poorly.", "At Ba1, Ba2 and Zn, a coarser mesh of k-points may change the gradient by up to a quarter, or by 0.04 × 10²¹ V/m² where it is small.", "Where the asymmetry is near 1, Vzz's sign and axis say little."]}, "run_times": {"this_property": ["r²SCAN single point with electric field gradients, 2 runs (12 atoms): 17 s (240 k-points) and 23 s (480 k-points) on 16 vCPUs (AMD EPYC).", "r²SCAN single point (12 atoms, 240 k-points): 24 s on 16 vCPUs (AMD EPYC).", "Together these used 17 vCPU-minutes."]}}